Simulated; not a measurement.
{"formula": "LiBaB3S6", "space_group": "Cc", "property": "effective masses", "method": {"name": "r²SCAN without spin–orbit coupling or phonons, as the bare bands' conductivity masses, averaged over each edge's carriers at 300 K", "program": "The DFT code and BoltzTraP2 26.3.1", "known_error": "In our tests against HSE06 with spin–orbit coupling, r²SCAN's mean masses were 8% off for the electrons of 12 semiconductors and 13% off for the holes of nine, which were mostly too light."}, "notes": ["A carrier's mass is the harmonic mean over directions.", "The distance to the next band is the least at one k-point, among the states within 0.1 eV of the edge.", "Coordinates of k are in the reciprocal axes of the conventional cell.", "The remaining notes are on the crystal's structure and ground state.", "The gap in r²SCAN is typically 20 to 30% too narrow, by our tests."], "structure": {"cell": {"a": 15.182, "b": 8.879, "c": 8.284, "beta": 117.45}, "sites": [["Li", "4a", 0, 0.1007, 0], ["Ba", "4a", 0.1577, 0.379, 0.4544], ["B", "4a", 0.1973, 0.042, 0.8814], ["B", "4a", 0.3281, 0.315, 0.9048], ["B", "4a", 0.417, 0.0003, 0.98], ["S", "4a", 0.0209, 0.3819, 0.0247], ["S", "4a", 0.0822, 0.0375, 0.3443], ["S", "4a", 0.2061, 0.2466, 0.8654], ["S", "4a", 0.2982, 0.0888, 0.4245], ["S", "4a", 0.3279, 0.4921, 0.3475], ["S", "4a", 0.4404, 0.202, 0.9879]], "relaxed_in": "r²SCAN", "starting_structure": "a measured one from the Crystallography Open Database"}, "values": {"electron_mass_mₑ": 2.4, "electron_masses_by_direction_mₑ": {"along b": 1.7, "normal to the bc plane": 2.3, "along c": 4.3}, "electron_density_of_states_mass_mₑ": 4.8, "effective_density_of_conduction_states_at_300_K_per_cm3": 2.7e+20, "conduction_bottom_at": "near k = (0.55, 0.31, −0.27)", "distance_to_the_next_conduction_band_eV": 0.0, "hole_mass_mₑ": 2.8, "hole_masses_by_direction_mₑ": {"at 6° from the normal to the bc plane": 1.7, "along b": 2.6, "at 6° from c": 10}, "hole_density_of_states_mass_mₑ": 4.5, "effective_density_of_valence_states_at_300_K_per_cm3": 2.4e+20, "valence_top_at": "near k = (0, 0.67, 0)", "distance_to_the_next_valence_band_eV": 0.01}, "ground_state": {"method": "r²SCAN", "program": "dft", "energy_above_hull_meV_per_atom": 0, "magnetic_order": "none"}, "run_times": {"this_property": ["r²SCAN single point with band energies, 5 runs (22 atoms, 24 k-points): from 19 s (bands at 37 k-points) to 63 s (bands at 320 k-points) on 16 vCPUs (AMD EPYC), summing to 3.9 min.", "r²SCAN single point with band energies, 2 runs (22 atoms, 24 k-points): 20 s (bands at 2 k-points) and 21 s (bands at 7 k-points) on 4 vCPUs (AMD EPYC).", "BoltzTraP2, band interpolation and Boltzmann transport (22 atoms, 9 bands, 536 irreducible k-points): 20 s on 4 vCPUs (Intel Xeon).", "Together these used 66 vCPU-minutes."]}}